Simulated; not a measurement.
{"formula": "LaPd2SbAs", "space_group": "P4/nmm", "property": "electric field gradients and quadrupole couplings", "method": {"name": "r²SCAN", "program": "dft", "known_error": "In our tests on 74 crystals, 83 quadrupole couplings of various elements lay typically 10% from the measured ones, and within 25% four times in five, though small ones can be far off."}, "notes": ["The gradients are for atoms at rest. Vzz is the tensor's principal value of largest size. A coupling is the size of eQVzz/h, for the isotope's tabulated quadrupole moment Q (Stone, IAEA, INDC(NDS)-0833, 2021). A site's number counts its element's sites in the structure's order.", "Spin–orbit coupling is left out, which can move the gradients at and beside Sb. In our tests it moved some heavy elements' by next to nothing, and Bi's in Bi₂Se₃ by over half."], "caution": "Some of these results are doubtful; see the notes after them.", "values": {"sites": {"La": {"Vzz_1e21_V_per_m2": -2.67, "asymmetry": 0.0, "isotope": "139La", "quadrupole_coupling_size_MHz": 13.3, "highest_NQR_line_MHz": 2.85}, "Pd1": {"Vzz_1e21_V_per_m2": null}, "Pd2": {"Vzz_1e21_V_per_m2": null}, "Sb": {"Vzz_1e21_V_per_m2": 3.03, "asymmetry": 0.0, "isotope": "121Sb", "quadrupole_coupling_size_MHz": 39.7, "highest_NQR_line_MHz": 11.9}, "As": {"Vzz_1e21_V_per_m2": -9.36, "asymmetry": 0.0, "Vzz_axis": "along c", "isotope": "75As", "quadrupole_coupling_size_MHz": 70.4, "highest_NQR_line_MHz": 35.2}}}, "structure": {"origin_choice": 2, "cell": {"a": 4.594, "c": 10.114}, "sites": [["La", "2c", 0.25, 0.25, 0.2636], ["Pd", "2a", 0.75, 0.25, 0], ["Pd", "2c", 0.25, 0.25, 0.6038], ["Sb", "2c", 0.25, 0.25, 0.8643], ["As", "2b", 0.75, 0.25, 0.5]], "relaxed_in": "r²SCAN", "starting_structure": "a calculated one from the Open Quantum Materials Database"}, "ground_state": {"method": "r²SCAN", "program": "dft", "energy_above_hull_meV_per_atom": 0, "magnetic_order": "none"}, "notes_on_the_results": {"notes": ["In 10²¹ V/m², Vzz comes out as −0.55 (asymmetry 0.00) at Pd1 and −0.54 (asymmetry 0.00) at Pd2. That isn't given as a value, since it's what is left of large parts that cancel, on which our codes have disagreed.", "By Löwdin's projections, As's p orbital along the axis of Vzz holds 1.30 electrons, and the two across it 1.15 each on average. These counts move charge from anions to cations, so they compare only between sites with like neighbours, and to about 0.03 electron. In our tests an imbalance of under 0.2 electron followed the gradient poorly.", "At La and Sb, a coarser mesh of k-points may change the gradient by up to a quarter, or by 0.04 × 10²¹ V/m² where it is small."]}, "run_times": {"this_property": ["r²SCAN single point with electric field gradients, 2 runs (10 atoms): 13 s (968 k-points) and 19 s (1,960 k-points) on 16 vCPUs (AMD EPYC).", "r²SCAN single point (10 atoms, 432 k-points): 39 s on 4 vCPUs (AMD EPYC).", "Together these used 11 vCPU-minutes."]}}